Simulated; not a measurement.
{"material": "amorphous Ta₀.₇Lu₀.₃O₂.₂ on 4H-SiC", "family": "amorphous insulators on GaN and silicon carbide", "design": {"channel": "4H-SiC", "host": "Ta", "guest": "Lu", "share": 0.3, "nitrogen": 0}, "what": "one periodic stack of amorphous Ta₀.₇Lu₀.₃O₂.₂ and 4H-SiC(0001), with two interfaces", "formula": "Lu9Ta21C120H24O78Si120", "method": "Quenched from the melt with the learned potential PET-MAD, and partly relaxed in r²SCAN with the channel's inner planes held. The barriers use this stack's line-up, HSE06 edges for the channel, and dielectric-dependent PBE0 edges for the vibrating glass. The channel is two mirrored halves, whose backs are capped with hydrogen and face each other across a gap.", "check_against_measurements": {"summary": "Barriers for holes were compared with 18 photoemission values from three groups, mostly of simple oxides on GaN. A change of insulator within one group's values was 0.63 eV off, against 1.03 eV for predicting no change, but among the metal oxides alone it was hardly better than predicting no change. Barriers for electrons failed the same check (1.6 eV off, no better than no change), and oxynitrides, the interface's own dipole and the other properties are unchecked.", "properties": {"barrier for holes": {"bar": "missed, with an error in a change of 0.63 eV, where 0.5 was allowed and predicting no change gives 1.03", "least_change_taken_as_resolved": "0.65 eV"}}, "failed": {"barrier for electrons": "an error in a change of 1.63 eV, against a bar of 0.50 and 1.60 for predicting no change"}}, "known_limit": "Against 12 measured cases on GaN and SiC, ten of this method's conduction edges were within about 0.8 eV, as often high as low. MgO's was about 3 eV too low, and that of an oxide of Al and Ti 1.5 eV too high. So a change in the barrier for electrons between insulators was no better than predicting none.", "caveats": ["By our own rule, a cell is partly crystallised if its cations' strongest Bragg peak is over half a perfect crystal's. Glassy ones have 0.15 to 0.4 of it, and some lie between.", "The hybrid's gaps of these glasses can miss those of real films by about 2 eV either way. Silica's is 9.9 eV against a measured 8.9 (Afanas'ev and Stesmans, 2000), and MgO's barriers on GaN are 2.3 eV for holes and 0.1 for electrons, against a measured 1.2 and 2.8 (Supardan and colleagues, 2019)."], "quench_ps": 13.8, "partly_crystallised": false, "strongest_bragg_peak_of_the_cations": 0.273, "barriers_ev": {"electrons": 0.491, "holes": 2.03}, "r2scan_gap_at_one_k_point_ev": 2.495, "largest_force_left_ev_angstrom": 0.162, "structure_from_learned_potential": {"lattice_angstrom": [[9.228, 5.328, 0.0], [-9.228, 5.328, 0.0], [0.0, 0.0, 45.655]], "sites_fractional": [["Si", 0.996, 0.4996, 0.5991], ["Si", 0.1632, 0.8369, 0.5999], ["Si", 0.9995, 0.0005, 0.6006], ["Si", 0.1656, 0.3374, 0.5995], ["Si", 0.3298, 0.6682, 0.5999], ["Si", 0.3316, 0.1649, 0.6011], ["Si", 0.4993, 0.5031, 0.6006], ["Si", 0.666, 0.8365, 0.6009], ["Si", 0.4984, 0.0015, 0.6014], ["Si", 0.6661, 0.3339, 0.6021], ["Si", 0.8308, 0.6686, 0.5999], ["Si", 0.8312, 0.1657, 0.5985], ["C", 0.1635, 0.6685, 0.5868], ["C", 0.3317, 0.001, 0.5866], ["C", 0.1666, 0.1692, 0.5874], ["C", 0.3324, 0.5025, 0.5863], ["C", 0.4976, 0.8342, 0.5872], ["C", 0.4983, 0.3337, 0.5879], ["C", 0.6641, 0.6685, 0.5865], ["C", 0.8335, 0.0002, 0.5864], ["C", 0.6653, 0.1678, 0.5866], ["C", 0.8304, 0.4998, 0.5866], ["C", 0.9978, 0.8351, 0.5859], ["C", 0.9986, 0.3342, 0.586], ["Si", 0.1661, 0.6673, 0.5451], ["Si", 0.3332, 0.0004, 0.5453], ["Si", 0.1669, 0.167, 0.5454], ["Si", 0.3335, 0.5006, 0.545], ["Si", 0.4995, 0.8334, 0.5455], ["Si", 0.4998, 0.3332, 0.5458], ["Si", 0.666, 0.6669, 0.5453], ["Si", 0.8333, 0.9995, 0.5451], ["Si", 0.6661, 0.167, 0.5454], ["Si", 0.8324, 0.4995, 0.5453], ["Si", 0.9996, 0.8337, 0.545], ["Si", 0.9997, 0.3334, 0.5447], ["C", 0.1667, 0.5, 0.5314], ["C", 0.3333, 0.8333, 0.5314], ["C", 0.1667, 1.0, 0.5314], ["C", 0.3333, 0.3333, 0.5314], ["C", 0.5, 0.6667, 0.5314], ["C", 0.5, 0.1667, 0.5314], ["C", 0.6667, 0.5, 0.5314], ["C", 0.8333, 0.8333, 0.5314], ["C", 0.6667, 1.0, 0.5314], ["C", 0.8333, 0.3333, 0.5314], ["C", 0.0, 0.6667, 0.5314], ["C", 0.0, 0.1667, 0.5314], ["Si", 0.1667, 0.5, 0.4899], ["Si", 0.3333, 0.8333, 0.4899], ["Si", 0.1667, 1.0, 0.4899], ["Si", 0.3333, 0.3333, 0.4899], ["Si", 0.5, 0.6667, 0.4899], ["Si", 0.5, 0.1667, 0.4899], ["Si", 0.6667, 0.5, 0.4899], ["Si", 0.8333, 0.8333, 0.4899], ["Si", 0.6667, 1.0, 0.4899], ["Si", 0.8333, 0.3333, 0.4899], ["Si", 0.0, 0.6667, 0.4899], ["Si", 0.0, 0.1667, 0.4899], ["C", 0.1667, 0.6667, 0.4761], ["C", 0.3333, 0.0, 0.4761], ["C", 0.1667, 0.1667, 0.4761], ["C", 0.3333, 0.5, 0.4761], ["C", 0.5, 0.8333, 0.4761], ["C", 0.5, 0.3333, 0.4761], ["C", 0.6667, 0.6667, 0.4761], ["C", 0.8333, 0.0, 0.4761], ["C", 0.6667, 0.1667, 0.4761], ["C", 0.8333, 0.5, 0.4761], ["C", 0.0, 0.8333, 0.4761], ["C", 0.0, 0.3333, 0.4761], ["Si", 0.1667, 0.6667, 0.4348], ["Si", 0.3333, 0.0, 0.4348], ["Si", 0.1667, 0.1667, 0.4348], ["Si", 0.3333, 0.5, 0.4348], ["Si", 0.5, 0.8333, 0.4348], ["Si", 0.5, 0.3333, 0.4348], ["Si", 0.6667, 0.6667, 0.4348], ["Si", 0.8333, 0.0, 0.4348], ["Si", 0.6667, 0.1667, 0.4348], ["Si", 0.8333, 0.5, 0.4348], ["Si", 0.0, 0.8333, 0.4348], ["Si", 0.0, 0.3333, 0.4348], ["C", 1.0, 0.5, 0.4211], ["C", 0.1667, 0.8333, 0.4211], ["C", 0.0, 0.0, 0.4211], ["C", 0.1667, 0.3333, 0.4211], ["C", 0.3333, 0.6667, 0.4211], ["C", 0.3333, 0.1667, 0.4211], ["C", 0.5, 0.5, 0.4211], ["C", 0.6667, 0.8333, 0.4211], ["C", 0.5, 1.0, 0.4211], ["C", 0.6667, 0.3333, 0.4211], ["C", 0.8333, 0.6667, 0.4211], ["C", 0.8333, 0.1667, 0.4211], ["Si", 1.0, 0.5, 0.3796], ["Si", 0.1667, 0.8333, 0.3796], ["Si", 0.0, 0.0, 0.3796], ["Si", 0.1667, 0.3333, 0.3796], ["Si", 0.3333, 0.6667, 0.3796], ["Si", 0.3333, 0.1667, 0.3796], ["Si", 0.5, 0.5, 0.3796], ["Si", 0.6667, 0.8333, 0.3796], ["Si", 0.5, 1.0, 0.3796], ["Si", 0.6667, 0.3333, 0.3796], ["Si", 0.8333, 0.6667, 0.3796], ["Si", 0.8333, 0.1667, 0.3796], ["C", 0.1667, 0.6667, 0.3658], ["C", 0.3333, 0.0, 0.3658], ["C", 0.1667, 0.1667, 0.3658], ["C", 0.3333, 0.5, 0.3658], ["C", 0.5, 0.8333, 0.3658], ["C", 0.5, 0.3333, 0.3658], ["C", 0.6667, 0.6667, 0.3658], ["C", 0.8333, 0.0, 0.3658], ["C", 0.6667, 0.1667, 0.3658], ["C", 0.8333, 0.5, 0.3658], ["C", 0.0, 0.8333, 0.3658], ["C", 0.0, 0.3333, 0.3658], ["H", 0.1667, 0.6667, 0.3424], ["H", 0.3333, 0.0, 0.3424], ["H", 0.1667, 0.1667, 0.3424], ["H", 0.3333, 0.5, 0.3424], ["H", 0.5, 0.8333, 0.3424], ["H", 0.5, 0.3333, 0.3424], ["H", 0.6667, 0.6667, 0.3424], ["H", 0.8333, 0.0, 0.3424], ["H", 0.6667, 0.1667, 0.3424], ["H", 0.8333, 0.5, 0.3424], ["H", 0.0, 0.8333, 0.3424], ["H", 0.0, 0.3333, 0.3424], ["Si", 0.0021, 0.5036, 0.9994], ["Si", 0.1709, 0.8417, 0.9993], ["Si", 0.9995, 0.9992, 0.9996], ["Si", 0.1649, 0.3374, 0.0004], ["Si", 0.3349, 0.6716, 0.0018], ["Si", 0.3335, 0.17, 0.9997], ["Si", 0.4967, 0.4995, 0.0007], ["Si", 0.6688, 0.834, 0.9992], ["Si", 0.511, 0.0047, 0.9974], ["Si", 0.6697, 0.3402, 0.9996], ["Si", 0.8363, 0.6697, 0.0023], ["Si", 0.8354, 0.1689, 0.999], ["C", 0.1678, 0.6724, 0.0133], ["C", 0.3412, 0.0054, 0.0122], ["C", 0.1658, 0.1686, 0.0134], ["C", 0.3321, 0.5025, 0.0144], ["C", 0.5044, 0.8372, 0.0135], ["C", 0.5005, 0.3347, 0.0136], ["C", 0.6655, 0.6671, 0.0137], ["C", 0.8338, 0.0016, 0.0131], ["C", 0.6708, 0.1723, 0.0126], ["C", 0.8353, 0.5024, 0.0141], ["C", 0.0036, 0.8371, 0.0146], ["C", 0.9989, 0.3346, 0.0137], ["Si", 0.1665, 0.6679, 0.0549], ["Si", 0.3353, 0.001, 0.0544], ["Si", 0.1662, 0.1667, 0.0549], ["Si", 0.3329, 0.5003, 0.0555], ["Si", 0.5011, 0.8345, 0.055], ["Si", 0.5001, 0.3332, 0.0551], ["Si", 0.666, 0.6669, 0.0552], ["Si", 0.8335, 0.0004, 0.0548], ["Si", 0.6673, 0.1676, 0.0546], ["Si", 0.8336, 0.4999, 0.0553], ["Si", 0.0011, 0.8343, 0.0554], ["Si", 0.9994, 0.3331, 0.055], ["C", 0.1667, 0.5, 0.0688], ["C", 0.3333, 0.8333, 0.0688], ["C", 0.1667, 1.0, 0.0688], ["C", 0.3333, 0.3333, 0.0688], ["C", 0.5, 0.6667, 0.0688], ["C", 0.5, 0.1667, 0.0688], ["C", 0.6667, 0.5, 0.0688], ["C", 0.8333, 0.8333, 0.0688], ["C", 0.6667, 1.0, 0.0688], ["C", 0.8333, 0.3333, 0.0688], ["C", 0.0, 0.6667, 0.0688], ["C", 0.0, 0.1667, 0.0688], ["Si", 0.1667, 0.5, 0.1103], ["Si", 0.3333, 0.8333, 0.1103], ["Si", 0.1667, 1.0, 0.1103], ["Si", 0.3333, 0.3333, 0.1103], ["Si", 0.5, 0.6667, 0.1103], ["Si", 0.5, 0.1667, 0.1103], ["Si", 0.6667, 0.5, 0.1103], ["Si", 0.8333, 0.8333, 0.1103], ["Si", 0.6667, 1.0, 0.1103], ["Si", 0.8333, 0.3333, 0.1103], ["Si", 0.0, 0.6667, 0.1103], ["Si", 0.0, 0.1667, 0.1103], ["C", 0.1667, 0.6667, 0.1241], ["C", 0.3333, 0.0, 0.1241], ["C", 0.1667, 0.1667, 0.1241], ["C", 0.3333, 0.5, 0.1241], ["C", 0.5, 0.8333, 0.1241], ["C", 0.5, 0.3333, 0.1241], ["C", 0.6667, 0.6667, 0.1241], ["C", 0.8333, 0.0, 0.1241], ["C", 0.6667, 0.1667, 0.1241], ["C", 0.8333, 0.5, 0.1241], ["C", 0.0, 0.8333, 0.1241], ["C", 0.0, 0.3333, 0.1241], ["Si", 0.1667, 0.6667, 0.1655], ["Si", 0.3333, 0.0, 0.1655], ["Si", 0.1667, 0.1667, 0.1655], ["Si", 0.3333, 0.5, 0.1655], ["Si", 0.5, 0.8333, 0.1655], ["Si", 0.5, 0.3333, 0.1655], ["Si", 0.6667, 0.6667, 0.1655], ["Si", 0.8333, 0.0, 0.1655], ["Si", 0.6667, 0.1667, 0.1655], ["Si", 0.8333, 0.5, 0.1655], ["Si", 0.0, 0.8333, 0.1655], ["Si", 0.0, 0.3333, 0.1655], ["C", 1.0, 0.5, 0.1791], ["C", 0.1667, 0.8333, 0.1791], ["C", 0.0, 0.0, 0.1791], ["C", 0.1667, 0.3333, 0.1791], ["C", 0.3333, 0.6667, 0.1791], ["C", 0.3333, 0.1667, 0.1791], ["C", 0.5, 0.5, 0.1791], ["C", 0.6667, 0.8333, 0.1791], ["C", 0.5, 1.0, 0.1791], ["C", 0.6667, 0.3333, 0.1791], ["C", 0.8333, 0.6667, 0.1791], ["C", 0.8333, 0.1667, 0.1791], ["Si", 1.0, 0.5, 0.2206], ["Si", 0.1667, 0.8333, 0.2206], ["Si", 0.0, 0.0, 0.2206], ["Si", 0.1667, 0.3333, 0.2206], ["Si", 0.3333, 0.6667, 0.2206], ["Si", 0.3333, 0.1667, 0.2206], ["Si", 0.5, 0.5, 0.2206], ["Si", 0.6667, 0.8333, 0.2206], ["Si", 0.5, 1.0, 0.2206], ["Si", 0.6667, 0.3333, 0.2206], ["Si", 0.8333, 0.6667, 0.2206], ["Si", 0.8333, 0.1667, 0.2206], ["C", 0.1667, 0.6667, 0.2344], ["C", 0.3333, 0.0, 0.2344], ["C", 0.1667, 0.1667, 0.2344], ["C", 0.3333, 0.5, 0.2344], ["C", 0.5, 0.8333, 0.2344], ["C", 0.5, 0.3333, 0.2344], ["C", 0.6667, 0.6667, 0.2344], ["C", 0.8333, 0.0, 0.2344], ["C", 0.6667, 0.1667, 0.2344], ["C", 0.8333, 0.5, 0.2344], ["C", 0.0, 0.8333, 0.2344], ["C", 0.0, 0.3333, 0.2344], ["H", 0.1667, 0.6667, 0.2578], ["H", 0.3333, 0.0, 0.2578], ["H", 0.1667, 0.1667, 0.2578], ["H", 0.3333, 0.5, 0.2578], ["H", 0.5, 0.8333, 0.2578], ["H", 0.5, 0.3333, 0.2578], ["H", 0.6667, 0.6667, 0.2578], ["H", 0.8333, 0.0, 0.2578], ["H", 0.6667, 0.1667, 0.2578], ["H", 0.8333, 0.5, 0.2578], ["H", 0.0, 0.8333, 0.2578], ["H", 0.0, 0.3333, 0.2578], ["O", 0.995, 0.9824, 0.9637], ["O", 0.0241, 0.12, 0.8627], ["Ta", 0.1752, 0.1966, 0.8285], ["O", 0.6682, 0.3339, 0.6379], ["O", 0.8784, 0.6539, 0.8628], ["O", 0.6995, 0.6022, 0.9171], ["O", 0.5459, 0.0063, 0.9623], ["O", 0.7912, 0.1424, 0.8351], ["Ta", 0.8154, 0.7797, 0.9348], ["O", 0.6806, 0.1078, 0.6909], ["O", 0.5533, 0.7585, 0.7131], ["O", 0.7194, 0.5095, 0.8055], ["O", 0.1823, 0.7565, 0.8464], ["Ta", 0.1592, 0.5138, 0.6622], ["O", 0.4591, 0.342, 0.914], ["O", 0.7418, 0.392, 0.6973], ["O", 0.1772, 0.9068, 0.7484], ["O", 0.998, 0.8461, 0.9166], ["O", 0.4154, 0.6517, 0.7704], ["O", 0.3333, 0.5199, 0.9164], ["O", 0.3405, 0.6827, 0.966], ["O", 0.9157, 0.1613, 0.7442], ["O", 0.6714, 0.3568, 0.9634], ["Ta", 0.1582, 0.7904, 0.7172], ["Lu", 0.5175, 0.5037, 0.7863], ["O", 0.1017, 0.6225, 0.6839], ["O", 0.9908, 0.7413, 0.791], ["O", 0.8835, 0.8689, 0.7559], ["O", 0.4716, 0.4798, 0.9653], ["O", 0.479, 0.4935, 0.7364], ["Ta", 0.3208, 0.3546, 0.9373], ["O", 0.0066, 0.8067, 0.6887], ["O", 0.017, 0.3203, 0.6852], ["Lu", 0.0424, 0.6001, 0.8781], ["O", 0.0757, 0.3117, 0.8267], ["O", 0.3243, 0.1564, 0.6383], ["O", 0.5896, 0.6957, 0.8104], ["O", 0.8371, 0.1613, 0.6345], ["O", 0.0151, 0.0032, 0.6366], ["Lu", 0.5664, 0.6905, 0.6676], ["O", 0.1563, 0.1463, 0.6881], ["O", 0.518, 0.8734, 0.9119], ["O", 0.3024, 0.2236, 0.8611], ["O", 0.6039, 0.3798, 0.8686], ["Ta", 0.6171, 0.4479, 0.7138], ["O", 0.2008, 0.4054, 0.7332], ["Ta", 0.7631, 0.4858, 0.8447], ["O", 0.9118, 0.411, 0.7819], ["Ta", 0.3159, 0.9093, 0.826], ["O", 0.6677, 0.8441, 0.6363], ["O", 0.3161, 0.1754, 0.9637], ["O", 0.1652, 0.3479, 0.9643], ["O", 0.1541, 0.1276, 0.7506], ["O", 0.8759, 0.0095, 0.6956], ["O", 0.1653, 0.1802, 0.9217], ["Lu", 0.5332, 0.1607, 0.6685], ["O", 0.6815, 0.8377, 0.9627], ["O", 0.3086, 0.6533, 0.6362], ["O", 0.6761, 0.9747, 0.7788], ["O", 0.8295, 0.6688, 0.6348], ["Ta", 0.6741, 0.4016, 0.9234], ["O", 0.4587, 0.2937, 0.6941], ["O", 0.1803, 0.8735, 0.9637], ["O", 0.3292, 0.3346, 0.8057], ["O", 0.4808, 0.8705, 0.8358], ["O", 0.0133, 0.0719, 0.7999], ["Ta", 0.1306, 0.9658, 0.6654], ["O", 0.5935, 0.2089, 0.9094], ["Ta", 0.4338, 0.1831, 0.8813], ["O", 0.9825, 0.6313, 0.736], ["O", 0.69, 0.4709, 0.7534], ["Ta", 0.8502, 0.1431, 0.6746], ["Lu", 0.3262, 0.3289, 0.664], ["O", 0.168, 0.3545, 0.6359], ["Ta", 0.6941, 0.0167, 0.9314], ["O", 0.6924, 0.6098, 0.6896], ["Lu", 0.7471, 0.9326, 0.7367], ["Ta", 0.9373, 0.2321, 0.863], ["Ta", 0.0562, 0.9395, 0.7771], ["Lu", 0.8925, 0.1987, 0.7942], ["O", 0.2975, 0.0293, 0.9066], ["O", 0.8368, 0.6782, 0.967], ["O", 0.2001, 0.6987, 0.9122], ["Ta", 0.5222, 0.8209, 0.7999], ["O", 0.8353, 0.1629, 0.9621], ["O", 0.4971, 0.0096, 0.6363], ["O", 0.4419, 0.0777, 0.85], ["O", 0.4901, 0.5057, 0.6368], ["O", 0.3286, 0.5293, 0.684], ["Lu", 0.9834, 0.3544, 0.932], ["Ta", 0.8798, 0.557, 0.7719], ["O", 0.8898, 0.4166, 0.8483], ["O", 0.2875, 0.7242, 0.726], ["Ta", 0.1612, 0.0017, 0.9358], ["O", 0.784, 0.9196, 0.915], ["O", 0.1559, 0.851, 0.6357], ["Ta", 0.3761, 0.6046, 0.731], ["O", 0.8629, 0.4633, 0.9124], ["O", 0.2821, 0.9607, 0.6893], ["O", 0.0005, 0.4951, 0.6356], ["O", 0.0609, 0.4044, 0.8875], ["Lu", 0.875, 0.5723, 0.6686], ["O", 0.8167, 0.1661, 0.9041], ["Ta", 0.3583, 0.7031, 0.9259], ["O", 0.2081, 0.014, 0.8125], ["O", 0.3534, 0.8528, 0.7894], ["O", 0.0047, 0.4998, 0.9646], ["Ta", 0.0894, 0.209, 0.7246]]}, "structure_after_r2scan": {"lattice_angstrom": [[9.228, 5.328, 0.0], [-9.228, 5.328, 0.0], [0.0, 0.0, 45.655]], "sites_fractional": [["Si", 0.0003, 0.4966, 0.5988], ["Si", 0.1637, 0.8326, 0.5995], ["Si", 0.9957, 0.0015, 0.6016], ["Si", 0.1685, 0.3321, 0.5985], ["Si", 0.3301, 0.6641, 0.5999], ["Si", 0.3283, 0.1576, 0.6005], ["Si", 0.4991, 0.4979, 0.6003], ["Si", 0.6673, 0.8365, 0.6013], ["Si", 0.4978, 0.0004, 0.601], ["Si", 0.6704, 0.335, 0.6014], ["Si", 0.8297, 0.6675, 0.6013], ["Si", 0.8301, 0.1664, 0.5992], ["C", 0.1651, 0.6661, 0.5864], ["C", 0.331, 0.9965, 0.586], ["C", 0.165, 0.1639, 0.5868], ["C", 0.334, 0.4999, 0.586], ["C", 0.4982, 0.8324, 0.5878], ["C", 0.4983, 0.3294, 0.588], ["C", 0.6642, 0.6668, 0.587], ["C", 0.832, 0.0007, 0.5865], ["C", 0.6653, 0.1672, 0.5864], ["C", 0.8347, 0.5021, 0.587], ["C", 0.9968, 0.8345, 0.5875], ["C", 0.9999, 0.3307, 0.5859], ["Si", 0.1665, 0.6669, 0.5449], ["Si", 0.3331, 0.9995, 0.545], ["Si", 0.166, 0.1656, 0.5452], ["Si", 0.3339, 0.5003, 0.5449], ["Si", 0.4997, 0.833, 0.5457], ["Si", 0.4996, 0.3321, 0.5457], ["Si", 0.6661, 0.6668, 0.5455], ["Si", 0.8331, 0.9998, 0.5452], ["Si", 0.6662, 0.1668, 0.5452], ["Si", 0.8335, 0.5005, 0.5454], ["Si", 0.999, 0.8338, 0.5456], ["Si", 0.9997, 0.3325, 0.5447], ["C", 0.1667, 0.5, 0.5314], ["C", 0.3333, 0.8333, 0.5314], ["C", 0.1667, 1.0, 0.5314], ["C", 0.3333, 0.3333, 0.5314], ["C", 0.5, 0.6667, 0.5314], ["C", 0.5, 0.1667, 0.5314], ["C", 0.6667, 0.5, 0.5314], ["C", 0.8333, 0.8333, 0.5314], ["C", 0.6667, 1.0, 0.5314], ["C", 0.8333, 0.3333, 0.5314], ["C", 0.0, 0.6667, 0.5314], ["C", 0.0, 0.1667, 0.5314], ["Si", 0.1667, 0.5, 0.4899], ["Si", 0.3333, 0.8333, 0.4899], ["Si", 0.1667, 1.0, 0.4899], ["Si", 0.3333, 0.3333, 0.4899], ["Si", 0.5, 0.6667, 0.4899], ["Si", 0.5, 0.1667, 0.4899], ["Si", 0.6667, 0.5, 0.4899], ["Si", 0.8333, 0.8333, 0.4899], ["Si", 0.6667, 1.0, 0.4899], ["Si", 0.8333, 0.3333, 0.4899], ["Si", 0.0, 0.6667, 0.4899], ["Si", 0.0, 0.1667, 0.4899], ["C", 0.1667, 0.6667, 0.4761], ["C", 0.3333, 0.0, 0.4761], ["C", 0.1667, 0.1667, 0.4761], ["C", 0.3333, 0.5, 0.4761], ["C", 0.5, 0.8333, 0.4761], ["C", 0.5, 0.3333, 0.4761], ["C", 0.6667, 0.6667, 0.4761], ["C", 0.8333, 0.0, 0.4761], ["C", 0.6667, 0.1667, 0.4761], ["C", 0.8333, 0.5, 0.4761], ["C", 0.0, 0.8333, 0.4761], ["C", 0.0, 0.3333, 0.4761], ["Si", 0.1667, 0.6667, 0.4348], ["Si", 0.3333, 0.0, 0.4348], ["Si", 0.1667, 0.1667, 0.4348], ["Si", 0.3333, 0.5, 0.4348], ["Si", 0.5, 0.8333, 0.4348], ["Si", 0.5, 0.3333, 0.4348], ["Si", 0.6667, 0.6667, 0.4348], ["Si", 0.8333, 0.0, 0.4348], ["Si", 0.6667, 0.1667, 0.4348], ["Si", 0.8333, 0.5, 0.4348], ["Si", 0.0, 0.8333, 0.4348], ["Si", 0.0, 0.3333, 0.4348], ["C", 1.0, 0.5, 0.4211], ["C", 0.1667, 0.8333, 0.4211], ["C", 0.0, 0.0, 0.4211], ["C", 0.1667, 0.3333, 0.4211], ["C", 0.3333, 0.6667, 0.4211], ["C", 0.3333, 0.1667, 0.4211], ["C", 0.5, 0.5, 0.4211], ["C", 0.6667, 0.8333, 0.4211], ["C", 0.5, 1.0, 0.4211], ["C", 0.6667, 0.3333, 0.4211], ["C", 0.8333, 0.6667, 0.4211], ["C", 0.8333, 0.1667, 0.4211], ["Si", 1.0, 0.5, 0.3796], ["Si", 0.1667, 0.8333, 0.3796], ["Si", 0.0, 0.0, 0.3796], ["Si", 0.1667, 0.3333, 0.3796], ["Si", 0.3333, 0.6667, 0.3796], ["Si", 0.3333, 0.1667, 0.3796], ["Si", 0.5, 0.5, 0.3796], ["Si", 0.6667, 0.8333, 0.3796], ["Si", 0.5, 1.0, 0.3796], ["Si", 0.6667, 0.3333, 0.3796], ["Si", 0.8333, 0.6667, 0.3796], ["Si", 0.8333, 0.1667, 0.3796], ["C", 0.1667, 0.6667, 0.3658], ["C", 0.3333, 0.0, 0.3658], ["C", 0.1667, 0.1667, 0.3658], ["C", 0.3333, 0.5, 0.3658], ["C", 0.5, 0.8333, 0.3658], ["C", 0.5, 0.3333, 0.3658], ["C", 0.6667, 0.6667, 0.3658], ["C", 0.8333, 0.0, 0.3658], ["C", 0.6667, 0.1667, 0.3658], ["C", 0.8333, 0.5, 0.3658], ["C", 0.0, 0.8333, 0.3658], ["C", 0.0, 0.3333, 0.3658], ["H", 0.1667, 0.6667, 0.3424], ["H", 0.3333, 0.0, 0.3424], ["H", 0.1667, 0.1667, 0.3424], ["H", 0.3333, 0.5, 0.3424], ["H", 0.5, 0.8333, 0.3424], ["H", 0.5, 0.3333, 0.3424], ["H", 0.6667, 0.6667, 0.3424], ["H", 0.8333, 0.0, 0.3424], ["H", 0.6667, 0.1667, 0.3424], ["H", 0.8333, 0.5, 0.3424], ["H", 0.0, 0.8333, 0.3424], ["H", 0.0, 0.3333, 0.3424], ["Si", 0.0007, 0.4983, 0.9987], ["Si", 0.1681, 0.8376, 0.9996], ["Si", 0.9993, 0.9989, 0.0003], ["Si", 0.1661, 0.3346, 0.0003], ["Si", 0.3338, 0.6685, 0.0015], ["Si", 0.3321, 0.1665, 0.0002], ["Si", 0.4968, 0.4971, 0.0007], ["Si", 0.6682, 0.833, 0.9997], ["Si", 0.5082, 0.0007, 0.9982], ["Si", 0.6688, 0.3365, 0.9995], ["Si", 0.8347, 0.6681, 0.002], ["Si", 0.8332, 0.1653, 0.9991], ["C", 0.1662, 0.6686, 0.0129], ["C", 0.3388, 0.0018, 0.0124], ["C", 0.1661, 0.1671, 0.0138], ["C", 0.3324, 0.5007, 0.0142], ["C", 0.5024, 0.8338, 0.0137], ["C", 0.5003, 0.3322, 0.0135], ["C", 0.6646, 0.6653, 0.0136], ["C", 0.8331, 0.9997, 0.0134], ["C", 0.6692, 0.1695, 0.0128], ["C", 0.8349, 0.5007, 0.0135], ["C", 0.0018, 0.8348, 0.0146], ["C", 0.999, 0.3312, 0.0135], ["Si", 0.166, 0.667, 0.0547], ["Si", 0.3349, 0.0004, 0.0545], ["Si", 0.1661, 0.1666, 0.0551], ["Si", 0.3329, 0.4999, 0.0553], ["Si", 0.5007, 0.8337, 0.055], ["Si", 0.5001, 0.3327, 0.055], ["Si", 0.6657, 0.6664, 0.0551], ["Si", 0.8333, 0.0001, 0.0549], ["Si", 0.6671, 0.1673, 0.0546], ["Si", 0.8337, 0.4997, 0.0549], ["Si", 0.0007, 0.8337, 0.0554], ["Si", 0.9994, 0.3324, 0.0548], ["C", 0.1667, 0.5, 0.0688], ["C", 0.3333, 0.8333, 0.0688], ["C", 0.1667, 1.0, 0.0688], ["C", 0.3333, 0.3333, 0.0688], ["C", 0.5, 0.6667, 0.0688], ["C", 0.5, 0.1667, 0.0688], ["C", 0.6667, 0.5, 0.0688], ["C", 0.8333, 0.8333, 0.0688], ["C", 0.6667, 1.0, 0.0688], ["C", 0.8333, 0.3333, 0.0688], ["C", 0.0, 0.6667, 0.0688], ["C", 0.0, 0.1667, 0.0688], ["Si", 0.1667, 0.5, 0.1103], ["Si", 0.3333, 0.8333, 0.1103], ["Si", 0.1667, 1.0, 0.1103], ["Si", 0.3333, 0.3333, 0.1103], ["Si", 0.5, 0.6667, 0.1103], ["Si", 0.5, 0.1667, 0.1103], ["Si", 0.6667, 0.5, 0.1103], ["Si", 0.8333, 0.8333, 0.1103], ["Si", 0.6667, 1.0, 0.1103], ["Si", 0.8333, 0.3333, 0.1103], ["Si", 0.0, 0.6667, 0.1103], ["Si", 0.0, 0.1667, 0.1103], ["C", 0.1667, 0.6667, 0.1241], ["C", 0.3333, 0.0, 0.1241], ["C", 0.1667, 0.1667, 0.1241], ["C", 0.3333, 0.5, 0.1241], ["C", 0.5, 0.8333, 0.1241], ["C", 0.5, 0.3333, 0.1241], ["C", 0.6667, 0.6667, 0.1241], ["C", 0.8333, 0.0, 0.1241], ["C", 0.6667, 0.1667, 0.1241], ["C", 0.8333, 0.5, 0.1241], ["C", 0.0, 0.8333, 0.1241], ["C", 0.0, 0.3333, 0.1241], ["Si", 0.1667, 0.6667, 0.1655], ["Si", 0.3333, 0.0, 0.1655], ["Si", 0.1667, 0.1667, 0.1655], ["Si", 0.3333, 0.5, 0.1655], ["Si", 0.5, 0.8333, 0.1655], ["Si", 0.5, 0.3333, 0.1655], ["Si", 0.6667, 0.6667, 0.1655], ["Si", 0.8333, 0.0, 0.1655], ["Si", 0.6667, 0.1667, 0.1655], ["Si", 0.8333, 0.5, 0.1655], ["Si", 0.0, 0.8333, 0.1655], ["Si", 0.0, 0.3333, 0.1655], ["C", 1.0, 0.5, 0.1791], ["C", 0.1667, 0.8333, 0.1791], ["C", 0.0, 0.0, 0.1791], ["C", 0.1667, 0.3333, 0.1791], ["C", 0.3333, 0.6667, 0.1791], ["C", 0.3333, 0.1667, 0.1791], ["C", 0.5, 0.5, 0.1791], ["C", 0.6667, 0.8333, 0.1791], ["C", 0.5, 1.0, 0.1791], ["C", 0.6667, 0.3333, 0.1791], ["C", 0.8333, 0.6667, 0.1791], ["C", 0.8333, 0.1667, 0.1791], ["Si", 1.0, 0.5, 0.2206], ["Si", 0.1667, 0.8333, 0.2206], ["Si", 0.0, 0.0, 0.2206], ["Si", 0.1667, 0.3333, 0.2206], ["Si", 0.3333, 0.6667, 0.2206], ["Si", 0.3333, 0.1667, 0.2206], ["Si", 0.5, 0.5, 0.2206], ["Si", 0.6667, 0.8333, 0.2206], ["Si", 0.5, 1.0, 0.2206], ["Si", 0.6667, 0.3333, 0.2206], ["Si", 0.8333, 0.6667, 0.2206], ["Si", 0.8333, 0.1667, 0.2206], ["C", 0.1667, 0.6667, 0.2344], ["C", 0.3333, 0.0, 0.2344], ["C", 0.1667, 0.1667, 0.2344], ["C", 0.3333, 0.5, 0.2344], ["C", 0.5, 0.8333, 0.2344], ["C", 0.5, 0.3333, 0.2344], ["C", 0.6667, 0.6667, 0.2344], ["C", 0.8333, 0.0, 0.2344], ["C", 0.6667, 0.1667, 0.2344], ["C", 0.8333, 0.5, 0.2344], ["C", 0.0, 0.8333, 0.2344], ["C", 0.0, 0.3333, 0.2344], ["H", 0.1667, 0.6667, 0.2578], ["H", 0.3333, 0.0, 0.2578], ["H", 0.1667, 0.1667, 0.2578], ["H", 0.3333, 0.5, 0.2578], ["H", 0.5, 0.8333, 0.2578], ["H", 0.5, 0.3333, 0.2578], ["H", 0.6667, 0.6667, 0.2578], ["H", 0.8333, 0.0, 0.2578], ["H", 0.6667, 0.1667, 0.2578], ["H", 0.8333, 0.5, 0.2578], ["H", 0.0, 0.8333, 0.2578], ["H", 0.0, 0.3333, 0.2578], ["O", 0.9992, 0.9902, 0.9644], ["O", 0.0393, 0.0606, 0.8638], ["Ta", 0.1899, 0.1492, 0.8285], ["O", 0.6925, 0.3458, 0.637], ["O", 0.8833, 0.63, 0.8634], ["O", 0.7013, 0.5717, 0.9159], ["O", 0.5412, 0.9976, 0.9633], ["O", 0.8091, 0.1034, 0.839], ["Ta", 0.7985, 0.755, 0.9322], ["O", 0.7251, 0.0473, 0.6881], ["O", 0.5756, 0.7217, 0.7097], ["O", 0.7167, 0.4752, 0.804], ["O", 0.1932, 0.7094, 0.8454], ["Ta", 0.172, 0.4882, 0.661], ["O", 0.4611, 0.31, 0.9153], ["O", 0.7757, 0.3611, 0.6946], ["O", 0.1789, 0.8573, 0.7495], ["O", 0.9866, 0.8431, 0.9166], ["O", 0.4432, 0.6176, 0.7665], ["O", 0.3464, 0.5098, 0.9155], ["O", 0.3384, 0.6748, 0.9655], ["O", 0.9302, 0.1334, 0.747], ["O", 0.6719, 0.3476, 0.9631], ["Ta", 0.1573, 0.7352, 0.7191], ["Lu", 0.5167, 0.4599, 0.7839], ["O", 0.0981, 0.5763, 0.6856], ["O", 0.9889, 0.6963, 0.7914], ["O", 0.8816, 0.8274, 0.7554], ["O", 0.4755, 0.4759, 0.9651], ["O", 0.4989, 0.4522, 0.7322], ["Ta", 0.331, 0.3446, 0.9369], ["O", 0.0341, 0.784, 0.6894], ["O", 0.036, 0.2696, 0.6819], ["Lu", 0.0371, 0.5532, 0.8749], ["O", 0.089, 0.2606, 0.8289], ["O", 0.3085, 0.1351, 0.6368], ["O", 0.5757, 0.6384, 0.8125], ["O", 0.8276, 0.1663, 0.6357], ["O", 0.9883, 0.0136, 0.6382], ["Lu", 0.6285, 0.6737, 0.6646], ["O", 0.1935, 0.1187, 0.6894], ["O", 0.4954, 0.8636, 0.9128], ["O", 0.3221, 0.1949, 0.8607], ["O", 0.6149, 0.3435, 0.8728], ["Ta", 0.6402, 0.4047, 0.7129], ["O", 0.2232, 0.3662, 0.731], ["Ta", 0.7549, 0.4662, 0.8453], ["O", 0.9219, 0.3679, 0.7842], ["Ta", 0.3253, 0.8661, 0.826], ["O", 0.6811, 0.8479, 0.6372], ["O", 0.3132, 0.1678, 0.964], ["O", 0.1711, 0.341, 0.9639], ["O", 0.1549, 0.0794, 0.7506], ["O", 0.9263, 0.9889, 0.7002], ["O", 0.1659, 0.1761, 0.9212], ["Lu", 0.6282, 0.1637, 0.6667], ["O", 0.6807, 0.8391, 0.9629], ["O", 0.306, 0.6395, 0.636], ["O", 0.6908, 0.9328, 0.7796], ["O", 0.8177, 0.6652, 0.6371], ["Ta", 0.6791, 0.3733, 0.9222], ["O", 0.4955, 0.257, 0.6891], ["O", 0.1715, 0.8647, 0.964], ["O", 0.3365, 0.2853, 0.8039], ["O", 0.5, 0.8425, 0.835], ["O", 0.0176, 0.0221, 0.801], ["Ta", 0.1837, 0.9479, 0.67], ["O", 0.599, 0.1679, 0.9124], ["Ta", 0.4382, 0.1426, 0.8837], ["O", 0.9857, 0.5835, 0.738], ["O", 0.6959, 0.4009, 0.7526], ["Ta", 0.8936, 0.0868, 0.6673], ["Lu", 0.3472, 0.3078, 0.6651], ["O", 0.1808, 0.3396, 0.6347], ["Ta", 0.6778, 0.9955, 0.9327], ["O", 0.7238, 0.5771, 0.6919], ["Lu", 0.7575, 0.9108, 0.7342], ["Ta", 0.9512, 0.1705, 0.8673], ["Ta", 0.051, 0.8917, 0.7764], ["Lu", 0.9051, 0.156, 0.797], ["O", 0.2908, 0.0084, 0.9089], ["O", 0.8323, 0.678, 0.9667], ["O", 0.1773, 0.6527, 0.9118], ["Ta", 0.5323, 0.7786, 0.7997], ["O", 0.8291, 0.1538, 0.9623], ["O", 0.4969, 0.0124, 0.636], ["O", 0.4366, 0.0245, 0.8541], ["O", 0.4973, 0.4934, 0.6366], ["O", 0.3383, 0.5043, 0.6824], ["Lu", 0.9902, 0.3312, 0.933], ["Ta", 0.8796, 0.5054, 0.774], ["O", 0.8756, 0.3948, 0.8441], ["O", 0.2961, 0.6784, 0.7262], ["Ta", 0.15, 0.9934, 0.937], ["O", 0.7335, 0.8674, 0.9125], ["O", 0.1583, 0.8348, 0.6355], ["Ta", 0.3959, 0.568, 0.7271], ["O", 0.866, 0.4285, 0.9113], ["O", 0.3069, 0.9154, 0.692], ["O", 0.0105, 0.4849, 0.6349], ["O", 0.059, 0.3615, 0.8851], ["Lu", 0.8887, 0.55, 0.6658], ["O", 0.8336, 0.13, 0.906], ["Ta", 0.3471, 0.6828, 0.9253], ["O", 0.2201, 0.9714, 0.8129], ["O", 0.3603, 0.8003, 0.7898], ["O", 0.0015, 0.4829, 0.964], ["Ta", 0.0935, 0.1664, 0.7248]]}, "definitions": "The barrier for holes is the channel's valence edge less the insulator's, and that for electrons is the insulator's conduction edge less the channel's. By our own rule, the glass's valence edge passes over one filled level for every 20 anions, which in oxides usually puts it 0.2 to 0.7 eV under the highest, and with nitrogen can put it further. Its conduction edge passes over up to as many empty levels that are spread over fewer than ten atoms.", "run_times": ["r²SCAN and HSE06 on the channel's crystal (8 atoms): 8 s on 16 vCPUs (Intel Xeon).", "melt, quench and vibrations of the glass with PET-MAD, 6 runs (96 atoms): 981 to 3,598 s each on 4 vCPUs (AMD EPYC, Intel Xeon).", "r²SCAN relaxation of the glass in the DFT code, 6 runs (96 atoms): 207 to 634 s each on 16 vCPUs (AMD EPYC, Intel Xeon).", "levels of the glass in the DFT code, once with HSE06 and twice with dielectric-dependent PBE0, 6 runs (96 atoms): 291 to 834 s each on 16 vCPUs (AMD EPYC, Intel Xeon).", "melt and quench of the insulator on the channel with PET-MAD, 10 runs (276 atoms): 590 to 1,591 s each on 16 vCPUs (AMD EPYC, Intel Xeon).", "r²SCAN relaxation of the stack in the DFT code, 10 runs (372 atoms): 273 to 892 s each on 16 vCPUs (Intel Xeon)."]}